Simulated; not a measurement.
{"formula": "LaScPd2Sn2", "space_group": "P-3m1", "property": "electric field gradients and quadrupole couplings", "method": {"name": "r²SCAN", "program": "our DFT code", "known_error": "In our tests on 74 crystals, 83 quadrupole couplings of various elements lay typically 10% from the measured ones, and within 25% four times in five, though small ones can be far off."}, "notes": ["The gradients are for atoms at rest. Vzz is the tensor's principal value of largest size. A coupling is the size of eQVzz/h, for the isotope's tabulated quadrupole moment Q (Stone, IAEA, INDC(NDS)-0833, 2021).", "Spin–orbit coupling is left out, which can move the gradients at and beside Sn. In our tests it moved some heavy elements' by next to nothing, and Bi's in Bi₂Se₃ by over half.", "The gradient at Pd is what is left of large parts that cancel. In our repeats of gradients over 0.3 × 10²¹ V/m² that passed our other checks, our DFT code's and VASP's sizes differed by over a quarter at 3 of 36 sites of Pd and 12 of 55 of Pt."], "caution": "Some of these results are doubtful; see the notes after them.", "values": {"sites": {"La": {"Vzz_1e21_V_per_m2": -3.54, "asymmetry": 0.0, "isotope": "139La", "quadrupole_coupling_size_MHz": 17.6, "highest_NQR_line_MHz": 3.78}, "Sc": {"Vzz_1e21_V_per_m2": 1.82, "asymmetry": 0.0, "Vzz_axis": "along c", "isotope": "45Sc", "quadrupole_coupling_size_MHz": 9.7, "highest_NQR_line_MHz": 2.08}, "Pd": {"Vzz_1e21_V_per_m2": 5.73, "asymmetry": 0.0, "isotope": "105Pd", "quadrupole_coupling_size_MHz": 91.5, "highest_NQR_line_MHz": 27.5}, "Sn": {"Vzz_1e21_V_per_m2": 11.2, "asymmetry": 0.0}}}, "structure": {"cell": {"a": 4.616, "c": 7.366}, "sites": [["La", "1a", 0, 0, 0], ["Sc", "1b", 0, 0, 0.5], ["Pd", "2d", "1/3", "2/3", 0.3253], ["Sn", "2d", "1/3", "2/3", 0.7174]], "relaxed_in": "r²SCAN", "starting_structure": "a guess, made by putting other elements into a known structure and scaling its cell"}, "ground_state": {"method": "r²SCAN", "program": "our DFT code", "energy_above_hull_meV_per_atom": 0, "magnetic_order": "none"}, "notes_on_the_results": {"notes": ["At La, Pd and Sn, a coarser mesh of k-points may change the gradient by up to a quarter, or by 0.04 × 10²¹ V/m² where it is small."]}, "run_times": {"this_property": ["Our DFT code, r²SCAN single point with electric field gradients (6 atoms, 3,564 k-points): 13 s on 16 vCPUs (AMD EPYC).", "Our DFT code, r²SCAN single point with electric field gradients (6 atoms, 1,728 k-points): 27 s on 4 vCPUs (AMD EPYC).", "Together these used 5.3 vCPU-minutes."]}}